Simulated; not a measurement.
{"formula": "Zr5H8", "space_group": "I4/m", "property": "Bader charges", "method": {"name": "r²SCAN, with Bader's analysis of the density", "program": "our DFT code", "known_error": "In our tests on over 100 crystals, our DFT code's and VASP's mean charges of an element differed by 0.01 e in the median, and by about 0.3 e at most, in perchlorates, where our DFT code's match a calculation with all the electrons."}, "notes": ["Sites are numbered by element in the order of the structure's list, and are given only where an element's atoms differ by 0.05 e or more.", "A Bader charge is not an oxidation state: in a salt it's usually smaller, and in an alloy it also counts how the atoms share the space.", "Our own script averages the atoms' charges, and gives any maximum of the density on a bond between two like atoms of a non-metal or metalloid to those atoms.", "Electrons between the atoms, as in an electride, count as an atom's unless the density has a maximum there."], "structure": {"cell": {"a": 7.526, "c": 4.804}, "sites": [["Zr", "2a", 0, 0, 0], ["Zr", "8h", 0.1899, 0.4039, 0], ["H", "16i", 0.0997, 0.1997, 0.2514]], "relaxed_in": "r²SCAN", "starting_structure": "a calculated one from the Open Quantum Materials Database"}, "values": {"mean_charges_e": {"Zr": 1.35, "H": -0.81}, "charges_of_unlike_sites_e": {"Zr1": 1.66, "Zr2": 1.27}, "mean_basin_volumes_Å3": {"Zr": 16.1, "H": 6.8}, "electrons_outside_the_atoms_per_formula_unit": 0.3}, "ground_state": {"method": "r²SCAN", "program": "our DFT code", "energy_above_hull_meV_per_atom": 4, "magnetic_order": "none"}, "notes_on_the_results": {"notes": ["The density has maxima away from the nuclei, whose 0.30 electrons per formula unit belong to no atom."]}, "run_times": {"this_property": ["Our DFT code, r²SCAN single point with Bader charges (13 atoms, 768 k-points): 8 s on 16 vCPUs (Intel Xeon)."]}}